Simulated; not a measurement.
{"formula": "MgGe2Se3", "space_group": "Immm", "property": "electric field gradients and quadrupole couplings", "method": {"name": "r²SCAN", "program": "dft", "known_error": "In our tests on 74 crystals, 83 quadrupole couplings of various elements lay typically 10% from the measured ones, and within 25% four times in five, though small ones can be far off."}, "notes": ["The gradients are for atoms at rest. Vzz is the tensor's principal value of largest size. A coupling is the size of eQVzz/h, for the isotope's tabulated quadrupole moment Q (Stone, IAEA, INDC(NDS)-0833, 2021). A site's number counts its element's sites in the structure's order."], "structure": {"cell": {"a": 3.962, "b": 5.588, "c": 11.849}, "sites": [["Mg", "2a", 0, 0, 0], ["Ge", "4i", 0, 0, 0.335], ["Se", "2d", 0.5, 0, 0.5], ["Se", "4j", 0.5, 0, 0.1613]], "relaxed_in": "r²SCAN", "starting_structure": "a calculated one from the Alexandria database"}, "values": {"sites": {"Mg": {"Vzz_1e21_V_per_m2": 0.37, "asymmetry": 0.23, "Vzz_axis": "along b (towards a neighbouring Se)", "isotope": "25Mg", "quadrupole_coupling_size_MHz": 1.76, "highest_NQR_line_MHz": 0.522}, "Ge": {"Vzz_1e21_V_per_m2": -2.57, "asymmetry": 0.15, "isotope": "73Ge", "quadrupole_coupling_size_MHz": 12.2, "highest_NQR_line_MHz": 2.03}, "Se1": {"Vzz_1e21_V_per_m2": -13.7, "asymmetry": 0.03}, "Se2": {"Vzz_1e21_V_per_m2": 7.9, "asymmetry": 0.26}}}, "ground_state": {"method": "r²SCAN", "program": "dft", "energy_above_hull_meV_per_atom": 106, "magnetic_order": "none"}, "notes_on_the_results": {"notes": ["The remaining notes are on the crystal's structure and ground state.", "At its size, the gap in r²SCAN is typically 20 to 40% too narrow, by our tests, and can be under half the real one."]}, "run_times": {"this_property": ["r²SCAN single point with electric field gradients (6 atoms, 320 k-points): 10 s on 4 vCPUs (AMD EPYC)."]}}